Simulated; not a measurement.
{"formula": "SrCu(SO4)2", "space_group": "P-1", "property": "refractive index and optical absorption", "method": {"name": "r²SCAN by independent particles, moved to HSE06's gap, without excitons, local fields, phonons or spin–orbit coupling", "program": "dft", "known_error": "We have no test on magnets, and in our tests on 54 other crystals with direct gaps over 1.2 eV, it missed the refractive index measured below the gap by 3% on average."}, "notes": ["The onsets share the error of HSE06's gap. In our tests on nine magnetic oxides of copper, HSE06's gap was always wider than the measured one, by 1.4 eV on average.", "The remaining notes are on the crystal's structure and ground state.", "r²SCAN can choose the wrong magnetic order, or give one to a crystal that really has none."], "caution": "Some of these results are doubtful; see the notes after them.", "structure": {"cell": {"a": 4.692, "b": 4.783, "c": 7.589, "alpha": 87.3, "beta": 72.13, "gamma": 61.6}, "sites": [["Sr", "1a", 0, 0, 0], ["Cu", "1g", 0, 0.5, 0.5], ["S", "2i", 0.4866, 0.2624, 0.7395], ["O", "2i", 0.1736, 0.7501, 0.3263], ["O", "2i", 0.2349, 0.5314, 0.6688], ["O", "2i", 0.361, 0.3292, 0.9462], ["O", "2i", 0.4844, 0.0441, 0.31]], "relaxed_in": "r²SCAN", "starting_structure": "a calculated one from the Alexandria database"}, "values": {"refractive_index_at_long_wavelengths": 1.68, "electronic_permittivity": 2.81, "refractive_index_at_589_nm": 1.69, "refractive_index_at_589_nm_by_polarisation": {"at 52° from b": 1.64, "at 32° from c": 1.71, "at 10° from a": 1.73}, "birefringence_at_long_wavelengths": 0.074, "birefringence_at_589_nm": 0.085, "abbe_number": 56, "onset_of_direct_absorption_at_1_per_μm_eV": 4.16, "onset_above_band_gap_eV": 0.05, "onset_of_direct_absorption_at_10_per_μm_eV": 5.25, "direct_absorption_at_589_nm_per_μm": 0, "efficiency_of_an_ideal_solar_cell_0.5_μm_thick_by_direct_absorption_percent": 0.0}, "ground_state": {"method": "r²SCAN", "program": "dft", "energy_above_hull_meV_per_atom": 39, "magnetic_order": "antiferromagnetic"}, "notes_on_the_results": {"notes": ["Every transition is moved up by 2.80 eV, which makes the least direct gap 4.13 eV, as in HSE06. The band gap in HSE06 is 4.10 eV, and without phonons nothing is absorbed between the two.", "The transition across r²SCAN's least direct gap is forbidden or nearly so: its Kane energy 2|p|²/m is under 0.01 eV. No transition at that point up to 3.0 eV higher has a mean Kane energy of 1 eV.", "Some polarisation reaches 1 per μm at 4.13 eV, but from 4.30 to 4.64 eV none does, and only at 5.37 eV do they all. The first polarisation lies at 50° from a and the last at 39° from b, 51° apart. In between, the strongest absorption falls back to 0.00 per μm, at 4.44 eV.", "Up to 11 eV, the mean ε₂, smoothed by 0.1 eV, has peaks of 1.4 at 5.6 eV and 0.82 at 7.3 eV.", "The shift exceeds the gap that it corrects, so the strength of the absorption near the edge is uncertain. Where that absorption is strong, the index is uncertain too, even at long wavelengths. In a magnet one shift for all transitions is crude, and those within an ion's own shell, which colour many such crystals, are missing.", "A weaker band lies below the main absorption, and the onset at 1 per μm may be either's.", "The remaining notes are on the crystal's structure and ground state.", "The crystal's relaxation began in space group R-3 with 12 atoms in the primitive cell, and didn't keep that symmetry.", "Without a U, the gap in r²SCAN of a compound with moments on an open d shell can be several times too narrow."]}, "run_times": {"this_property": ["HSE06 single point with band energies (24 atoms, 30 k-points, bands at 6 k-points, spin-polarised): 66 s on 16 vCPUs (AMD EPYC).", "r²SCAN single point with independent-particle optics (24 atoms, 144 k-points, 164 bands, k·p interpolation between the k-points, spin-polarised): 1.8 min on 16 vCPUs (AMD EPYC).", "r²SCAN single point with independent-particle optics (24 atoms, 144 k-points, 1 k-point for the optics, 40 empty bands, spin-polarised): 42 s on 16 vCPUs (AMD EPYC).", "Together these used 57 vCPU-minutes."]}}